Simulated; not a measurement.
{"formula": "PbSe2", "space_group": "Pa-3", "property": "Seebeck coefficient against doping and temperature", "of": {"carriers": "holes"}, "method": {"name": "Boltzmann equation at a constant relaxation time, on HSE06's bands with spin–orbit coupling, as our own script fitted them to its levels and r²SCAN's", "program": "The DFT code and BoltzTraP2 26.3.1", "known_error": "In our tests on five undoped semimetals at 300 K, it had the wrong sign in two, and missed the measured coefficients by 8 to 79 μV/K, while it gave another, Fe₂VAl, a false gap of about 1 eV. In later tests with the DFT code on ScAs and WSi₂, whose bands overlap by over 1 eV, it had the right signs, and missed their small coefficients by up to 7 μV/K. In our tests on 16 doped crystals with gaps under 1 eV in r²SCAN, it missed 66 measured coefficients by 20 μV/K in the median, and nine in ten by under 70."}, "notes": ["BoltzTraP2 interpolated the bands from 49 k-points that symmetry leaves distinct, and misses further points near the edges by about 2 meV.", "Each mass is that of one parabolic band with as many holes and the same conductivity or Seebeck coefficient. Those are of the holes alone, and count the undoped crystal's own among them.", "While one sign of carrier conducts, the coefficient depends on how the relaxation time changes with energy, and not on its length. The second set of values has scattering in proportion to the density of states, which in doped crystals missed measurements by more, nearly always falling short, and sometimes had the wrong sign.", "Doping only moves the Fermi level in the static crystal's bands, which is crude at 10²¹ per cm³. Phonon drag and polarons are left out, and whether the crystal can be so doped or so heated isn't calculated.", "The remaining notes are on the crystal's structure and ground state.", "The ground state's two gaps alone don't show whether spin–orbit coupling has inverted the bands.", "Without spin–orbit coupling, the gap in r²SCAN+rVV10 of a compound of Pb, Bi or Po can be far wider than the real one, as it is in PbTe and Bi₂Te₃.", "With spin–orbit coupling a gap in r²SCAN+rVV10 is usually too narrow, unless the bands are inverted, so it needn't be nearer the real one than the gap without."], "caution": "Some of these results are doubtful; see the notes after them.", "structure": {"cell": {"a": 7.179}, "sites": [["Pb", "4a", 0, 0, 0], ["Se", "8c", 0.4048, 0.4048, 0.4048]], "relaxed_in": "r²SCAN+rVV10", "starting_structure": "a calculated one from the Open Quantum Materials Database"}, "values": {"net_doping_per_cm3": [1e+18, 1e+19, 1e+20, 1e+21], "seebeck_coefficient_microvolt_per_K": {"300 K": [333, 154, 48, null], "600 K": [341, 240, 97, null], "900 K": [170, 267, 141, null]}, "seebeck_coefficient_with_scattering_by_density_of_states_microvolt_per_K": {"300 K": [276, 106, 17, null], "600 K": [139, 175, 40, null], "900 K": [14, 161, 67, null]}, "conductivity_over_relaxation_time_1e18_per_ohm_m_s": {"300 K": [0.14, 1.3, 10, null], "600 K": [0.14, 1.2, 9.9, null], "900 K": [0.52, 1.2, 9.4, null]}, "undoped_seebeck_coefficient_microvolt_per_K": {"300 K": -134, "600 K": 19, "900 K": 128}, "undoped_seebeck_coefficient_with_scattering_by_density_of_states_microvolt_per_K": {"300 K": -463, "600 K": -192, "900 K": -20}, "undoped_conductivity_over_relaxation_time_1e18_per_ohm_m_s": {"300 K": 0.0013, "600 K": 0.079, "900 K": 0.48}, "undoped_carriers_of_each_sign_per_cm3": {"300 K": 3500000000000000.0, "600 K": 3.2e+17, "900 K": 3.1e+18}, "fermi_level_below_the_valence_band_top_eV": {"300 K": [-0.03, 0.05, 0.23, null], "600 K": [-0.12, 0.0, 0.21, null], "900 K": [-0.15, -0.06, 0.18, null]}, "conductivity_mass_in_electron_masses": {"300 K": [0.21, 0.22, 0.28, null], "600 K": [0.23, 0.24, 0.29, null], "900 K": [0.26, 0.26, 0.3, null]}, "seebeck_mass_in_electron_masses": {"300 K": [0.29, 0.29, 0.35, null], "600 K": [0.31, 0.31, 0.38, null], "900 K": [0.34, 0.35, 0.4, null]}, "highest_power_factor_over_relaxation_time_1e10_W_per_m_K2_s": {"300 K": 3.1, "600 K": 10, "900 K": 21}, "doping_at_that_power_factor_per_cm3": {"300 K": 1e+19, "600 K": 3e+20, "900 K": 3e+20}, "seebeck_coefficient_at_that_power_factor_microvolt_per_K": {"300 K": 129, "600 K": 64, "900 K": 90}, "with_a_coefficient_of_at_least_100_microvolt_per_K": {"highest_power_factor_over_relaxation_time_1e10_W_per_m_K2_s": {"600 K": 9.3, "900 K": 21}, "doping_at_that_power_factor_per_cm3": {"600 K": 9e+19, "900 K": 2e+20}, "seebeck_coefficient_at_that_power_factor_microvolt_per_K": {"600 K": 100, "900 K": 101}}, "gap_of_these_bands_eV": 0.32}, "ground_state": {"method": "r²SCAN+rVV10", "program": "dft", "energy_above_hull_meV_per_atom": 67, "magnetic_order": "none"}, "notes_on_the_results": {"notes": ["The bands are r²SCAN's, corrected by a fit to HSE06's own levels at 34 k-points. Near the edges the fit misses a point that is left out of it by about 4 meV, on average.", "The bands have a gap of 0.32 eV, against a gap of 0.12 eV in r²SCAN with spin–orbit coupling.", "Within 0.3 eV of their top, the valence bands have maxima at Γ (one valley, shared by 2 bands).", "The undoped crystal's own electrons and holes change the coefficient by 10 μV/K or more up to 10¹⁸ per cm³ at 600 K and up to 10¹⁹ at 900 K, and the second set's often at heavier doping and lower temperature too. Those values hang on the gap, and on giving electrons and holes the same relaxation time.", "The undoped values hang on the gap, and the coefficient above all on the assumption that electrons and holes have the same relaxation time. At 600 and 900 K the two sets disagree even in its sign, so the bands alone don't settle it. At 300 K they hold only for a perfect crystal, since a real one's defects can outnumber so few carriers.", "A null Seebeck coefficient at one doping is where the Fermi level would lie over 0.5 eV beyond the gap, which wasn't calculated.", "The highest power factor is sought among the dopings of 10¹⁷ to 10²¹ per cm³ that give the coefficient the carriers' own sign, and leave the Fermi level within 0.5 eV of the gap. At 600 and 900 K its coefficient is under 100 μV/K in size, so the carriers' own conduction of heat would leave a poor thermoelectric.", "The remaining notes are on the crystal's structure and ground state.", "Another structure of this formula, one from the Materials Project in space group I4/mcm, lies 37 meV per atom below the crystal."]}, "run_times": {"this_property": ["r²SCAN single point, 2 runs (12 atoms): 8 s (32 k-points) and 10 s (108 k-points) on 4 vCPUs (AMD EPYC).", "r²SCAN single point with band energies, 3 runs (12 atoms, 54 k-points): from 10 s (bands at 7 k-points) to 17 s (bands at 36 k-points) on 4 vCPUs (AMD EPYC), summing to 40 s.", "r²SCAN+SOC single point with band energies, 7 runs (12 atoms, 54 k-points): from 7 s (bands at 5 k-points) to 34 s (bands at 50 k-points) on 16 vCPUs (AMD EPYC), summing to 1.8 min.", "Gaussian-process model of a hybrid's correction to the bands, 3 runs: 1 s each on 4 vCPUs (AMD EPYC), summing to 3 s.", "HSE06+SOC single point with band energies, 5 runs (12 atoms, 3×3×3 k-mesh, bands at 6 k-points, light settings): 73 s to 1.9 min each on 32 vCPUs (AMD EPYC), summing to 8.0 min.", "BoltzTraP2, band interpolation and Boltzmann transport (12 atoms, 8 bands, 49 irreducible k-points): 3 s on 4 vCPUs (AMD EPYC).", "BoltzTraP2, band interpolation and search for valleys (12 atoms, 8 bands, 49 irreducible k-points): 3 s on 4 vCPUs (AMD EPYC).", "Together these used 4.8 vCPU-hours."]}}